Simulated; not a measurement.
{"formula": "NaBaGaS3", "space_group": "Pnma", "property": "refractive index and optical absorption", "method": {"name": "r²SCAN by independent particles, moved to HSE06's gap, without excitons, local fields, phonons or spin–orbit coupling", "program": "dft", "known_error": "In our tests on 54 crystals with direct gaps over 1.2 eV, it missed the refractive index measured below the gap by 3% on average, while Abbe numbers were about a quarter too high, and absorption near the edge was often only half the measured."}, "notes": ["The onsets share the error of HSE06's gap. In our tests on 150 semiconductors to which it gave 1 to 4 eV, HSE06 missed the measured gap by 0.3 eV on average, and was up to about 1 eV too narrow in ionic ones.", "The remaining notes are on the crystal's structure and ground state.", "The gap in r²SCAN is typically 20 to 30% too narrow, by our tests."], "values": {"refractive_index_at_long_wavelengths": 2.11, "electronic_permittivity": 4.47, "refractive_index_at_589_nm": 2.19, "refractive_index_at_589_nm_by_polarisation": {"along a": 2.22, "along b": 2.15, "along c": 2.21}, "birefringence_at_long_wavelengths": 0.054, "birefringence_at_589_nm": 0.063, "abbe_number": 20, "onset_of_direct_absorption_at_1_per_μm_eV": 4.1, "onset_above_band_gap_eV": 0.54, "onset_of_direct_absorption_at_10_per_μm_eV": 4.47, "direct_absorption_at_589_nm_per_μm": 0, "efficiency_of_an_ideal_solar_cell_0.5_μm_thick_by_direct_absorption_percent": 0.1}, "structure": {"cell": {"a": 19.627, "b": 8.877, "c": 6.944}, "sites": [["Na", "4a", 0, 0, 0], ["Na", "4c", 0.1124, 0.25, 0.2179], ["Ba", "8d", 0.1679, 0.5094, 0.704], ["Ga", "4c", 0.3129, 0.25, 0.7257], ["Ga", "4c", 0.4616, 0.25, 0.8839], ["S", "4c", 0.0593, 0.25, 0.7821], ["S", "4c", 0.2388, 0.25, 0.9741], ["S", "4c", 0.2502, 0.25, 0.4584], ["S", "4c", 0.4574, 0.25, 0.2068], ["S", "8d", 0.1101, 0.5569, 0.2603]], "relaxed_in": "r²SCAN", "starting_structure": "a measured one from the Crystallography Open Database"}, "ground_state": {"method": "r²SCAN", "program": "dft", "energy_above_hull_meV_per_atom": 0, "magnetic_order": "none"}, "notes_on_the_results": {"notes": ["Every transition is moved up by 0.57 eV, which makes the least direct gap 3.56 eV, as in HSE06. That is also its band gap.", "The transition across r²SCAN's least direct gap, at Γ, is forbidden or nearly so: its Kane energy 2|p|²/m is under 0.01 eV. The first transition at that point whose mean Kane energy is 1 eV or more lies 0.60 eV higher.", "Direct absorption that is under 1 per μm, but can still matter in a thick piece, begins at the least direct gap of 3.56 eV.", "Some polarisation reaches 1 per μm at 3.97 eV, and at 4.15 eV all of them do, a spread of 0.18 eV. By axis, it is first reached at 4.15 eV along a, 4.12 eV along b and 3.97 eV along c.", "Up to 11 eV, the mean ε₂, smoothed by 0.1 eV, has a peak of 8.5 at 7.2 eV."]}, "run_times": {"this_property": ["HSE06 single point with band energies (48 atoms, 4 k-points, bands at 4 k-points): 35 s on 32 vCPUs (AMD EPYC).", "r²SCAN single point with independent-particle optics (48 atoms, 18 k-points, 458 bands, k·p interpolation between the k-points): 1.8 min on 16 vCPUs (AMD EPYC).", "r²SCAN single point with independent-particle optics (48 atoms, 18 k-points, 1 k-point for the optics, 136 empty bands): 48 s on 16 vCPUs (AMD EPYC).", "Together these used 60 vCPU-minutes."]}}